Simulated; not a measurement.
{"formula": "BAs", "space_group": "F-43m", "property": "a dopant's or impurity's charge states, levels and formation energy", "of": {"defect": "interstitial N"}, "series": ["Guests between the atoms in BAs (F-43m)", "N between the atoms in different crystals"], "results": {"r²SCAN": {"method": {"name": "r²SCAN supercell at one k-point, searched from several starting structures in PBEsol, corrected for its size, and set against HSE06's band edges, with the energies of the states that are stable or nearly so from a larger supercell of 128 atoms at four k-points", "program": "VASP 6.6.1 for the supercells and the alignment of the band edges, and our DFT code for the host's permittivities, gap in HSE06 and competing phases, with our own scripts for the search, the relaxations and the size correction", "known_error": "As it's run here, against 10 measured levels of interstitials (all in Si or Ge), this method was 0.08 eV off on average, or 7% of the gap (18% at worst), where guessing mid-gap is 27% off. Any that it didn't find in the gap (2) count as at its edge. That passed our mark. The tests of the method as it's run here weren't blind: the calculation, and our rules for which values count, were refined after results on those cases had been seen, though nothing was fitted to them. Formation energies were checked only for 8 interstitial 3d metals in Si, and were 0.43 eV (16%) from measured ones on average, and mostly too low.", "formation_energies": "They are VASP's, all raised by 0.07 eV, which is our DFT code's difference from it on single points at a charge of 0, each with its own elements. That is because VASP's PAW files here are lighter."}, "values": {"host_band_gap_in_HSE06_eV": 1.83, "stable_charges": [1, 0, -1], "transition_levels": [{"charges": "+1/0", "above_valence_band_eV": 0.64, "below_conduction_band_eV": 1.19}, {"charges": "0/-1", "above_valence_band_eV": 1.0, "below_conduction_band_eV": 0.83}], "formation_energy_with_fermi_level_at_valence_band_top_eV": {"+1": 5.46, "0": 6.11, "-1": 7.1}, "formation_energy_with_fermi_level_in_mid_gap_eV": 6.11, "growth_for_these_energies": {"favours_the_defect": "most", "chemical_potentials_from_elements_at_0_K_eV": {"N": -2.5}, "in_equilibrium_with": ["the phases into which the crystal would decompose, in its place", "elemental As", "solid B₆As from the Materials Project", "solid BN from the Materials Project"]}, "unpaired_electrons": {"+1": 0, "0": 1, "-1": 0}}, "bader_charges": {"method": "Bader's partition of r²SCAN's density in our DFT code, on VASP's structures and spins, in units of e. They are usually much smaller than formal charges.", "by_the_cell's_charge": {"+1": {"guest": -1.9, "nearest_neighbours": [{"element": "B", "count": 1, "mean_charge": 1.04, "in_the_perfect_crystal": 0.21}]}, "0": {"guest": -2.08, "nearest_neighbours": [{"element": "B", "count": 2, "mean_charge": 0.95, "in_the_perfect_crystal": 0.21}, {"element": "As", "count": 1, "mean_charge": 0.27, "in_the_perfect_crystal": -0.21}]}, "−1": {"guest": -1.8, "nearest_neighbours": [{"element": "B", "count": 1, "mean_charge": 1.11, "in_the_perfect_crystal": 0.21}]}}}, "second_code": {"method": "Our DFT code repeated the stable states in r²SCAN as single points on VASP's structures and spins, with its own PAW files and its own energies of the elements. It then searched each for a lower electronic state, with the spin free and the atoms held. The structures, the band edges, any change in a larger supercell and any hydrogen-like estimate are taken from the first calculation, so those aren't checked.", "levels_above_valence_band": {"(+1/0)": {"VASP_eV": 0.64, "dft_eV": 0.63, "difference_as_percent_of_the_gap": -0.6}, "(0/−1)": {"VASP_eV": 1.0, "dft_eV": 0.99, "difference_as_percent_of_the_gap": -0.3}}, "formation_energy_from_the_elements_in_mid_gap": {"VASP_eV": 3.54, "dft_eV": 3.6, "difference_as_percent": 1.8}, "search_by_charge": {"+1": "It found no state more than 0.05 eV lower.", "0": "It found no state more than 0.05 eV lower.", "−1": "It found no state more than 0.05 eV lower."}}, "g0w0": {"method": "Our DFT code ran G₀W₀ from r²SCAN, without spin–orbit coupling, on the host's own cell, with a k-mesh of 5×5×5, and on the defect's closed shells, with the supercell's 54 sites and one k-point. A closed shell's quasiparticle gives the level with the atoms held, and our own code corrects that for the cell's size, taking its charge as a point. VASP's energy of the relaxation that follows is added where an electron leaves, and subtracted where one arrives. A level that takes several electrons at once is the mean of its steps. These levels weren't converged in the cell's size or checked against measurements, and a d or f level can depend strongly on the functional from which G₀W₀ starts.", "host's_gap_eV": 2.01, "levels": {"(+1/0)": {"r²SCAN's_level_as_percent_of_HSE06's_gap": 35, "G₀W₀'s_level_above_its_valence_band_eV": 0.81, "as_percent_of_its_gap": 40, "steps": [{"from_charge": 1, "to_charge": 0, "G₀W₀'s_level_with_the_atoms_held_eV": 1.38, "r²SCAN's_relaxation_energy_eV": 0.49, "further_fall_to_the_orientation_as_found_eV": 0.2, "note": "That relaxation is to the final state as relaxed again from its copy nearest the initial structure. The further fall is probably an artefact of this supercell and its k-point. It enters the level as a relaxation does, since the larger supercell's change counts from the orientation as found.", "change_in_a_larger_supercell_eV": 0.12}]}, "(0/−1)": {"r²SCAN's_level_as_percent_of_HSE06's_gap": 54, "G₀W₀'s_level_above_its_valence_band_eV": 1.13, "as_percent_of_its_gap": 56, "steps": [{"from_charge": -1, "to_charge": 0, "G₀W₀'s_level_with_the_atoms_held_eV": 0.78, "r²SCAN's_relaxation_energy_eV": 0.1, "doubt": "Relaxed from its copy nearest the initial structure, the final state lies 0.20 eV higher in this supercell, so the relaxation energy is unsure by at least that difference."}]}}}}, "HSE06": {"method": {"name": "HSE06 supercell at one k-point, with the atoms relaxed from where r²SCAN left them after a search in PBEsol, and corrected for its size, with r²SCAN's changes of energy in a larger supercell of 128 atoms at four k-points", "program": "Our DFT code, after the semilocal runs in VASP 6.6.1, with our own scripts for the search, the relaxations and the size correction", "known_error": "As it's run here, against 9 measured levels of interstitials (all in Si or Ge), this method was 0.13 eV off on average, or 12% of the gap (28% at worst), where guessing mid-gap is 26% off. Any that it didn't find in the gap (2) count as at its edge. That missed our pass mark, since it lacked over a fifth of the levels. It gave no value for 1 more. The tests of the method as it's run here weren't blind: the calculation, and our rules for which values count, were refined after results on those cases had been seen, though nothing was fitted to them."}, "values": {"host_band_gap_eV": 1.83, "stable_charges": [1, 0, -1], "transition_levels": [{"charges": "+1/0", "above_valence_band_eV": 0.66, "below_conduction_band_eV": 1.17}, {"charges": "0/-1", "above_valence_band_eV": 0.97, "below_conduction_band_eV": 0.85}]}}, "DD-RSH-CAM": {"method": {"name": "DD-RSH-CAM supercell at one k-point, with the atoms relaxed from where r²SCAN left them after a search in PBEsol, and corrected for its size, with r²SCAN's changes of energy in a larger supercell of 128 atoms at four k-points", "program": "Our DFT code, after the semilocal runs in VASP 6.6.1, with our own scripts for the search, the relaxations and the size correction", "known_error": "As it's run here, against 9 measured levels of interstitials (all in Si or Ge), this method was 0.23 eV off on average, or 20% of the gap (54% at worst), and mostly too high, where guessing mid-gap is 26% off. Any that it didn't find in the gap (2) count as at its edge. That missed our pass mark, since it lacked over a fifth of the levels. It gave no value for 1 more. The tests of the method as it's run here weren't blind: the calculation, and our rules for which values count, were refined after results on those cases had been seen, though nothing was fitted to them."}, "values": {"host_band_gap_eV": 1.79, "stable_charges": [1, 0, -1], "transition_levels": [{"charges": "+1/0", "above_valence_band_eV": 0.6, "below_conduction_band_eV": 1.19}, {"charges": "0/-1", "above_valence_band_eV": 1.04, "below_conduction_band_eV": 0.75}]}}}, "formation_energy_from_the_elements_in_mid_gap": {"about": "The guest comes from its element at 0 K, and any atom that it replaces returns to its own, so no compound limits their chemical potentials. The Fermi level is in the middle of HSE06's gap, and each method has its own lowest charge there. The elements have r²SCAN's structures and magnetic orders in each method, but for weak moments and moves worth under 0.05 eV, and any change that r²SCAN found in a larger supercell is added in each. Unless it's noted otherwise, the r²SCAN and rev-vdW-DF2 values are VASP's, shifted by our DFT code's difference from it on single points in r²SCAN. The HSE06 value comes from the same code and supercells as its levels, with no dispersion forces. The rev-vdW-DF2 value comes from single points in VASP on r²SCAN's structures and spins, at each charge within 0.5 eV of the lowest in r²SCAN. HSE06's and rev-vdW-DF2's formation energies haven't been checked against measurements.", "r²SCAN": {"program": "VASP, shifted towards our DFT code", "charge": 0, "energy_eV": 3.6}, "HSE06": {"program": "our DFT code", "charge": 0, "energy_eV": 3.76, "by_charge_with_fermi_level_at_valence_band_top_eV": {"+1": 3.1, "0": 3.76, "−1": 4.73}}, "rev-vdW-DF2": {"program": "VASP, shifted towards our DFT code", "charge": 0, "energy_eV": 3.36}, "agreement": {"on_the_sign": "they agree", "spread_eV": 0.4, "spread_as_percent_of_the_mean_size": 11}}, "explaining_quantities": {"about": "These are for the first supercell, and the charges that came out stable, except those whose energy is only an estimate. Each functional relaxes from the last one's structure, and stops once it's predicted to gain under 8 meV more (16 in r²SCAN, after its first step), so distances may be a few hundredths of an Å off its own minimum, or still the last one's. One k-point can split bonds that should be equal, by as much as 6% for a soft centre in a narrow gap, and so a splitting of that size doesn't show a real distortion. A guest's move off its site may be false too. Orbitals are Kohn–Sham ones at the supercell's one k-point, which misses the band edges, and count from that functional's own valence-band top with no correction for the cell's charge, so they aren't transition levels. The nearest atoms needn't all be bonded.", "host_band_edges_on_r²SCAN's_structure_with_the_mean_potentials_aligned": {"r²SCAN": {"valence_band_top_eV": 0.0, "conduction_band_bottom_eV": 1.37}, "HSE06": {"valence_band_top_eV": -0.3, "conduction_band_bottom_eV": 1.52}}, "host_static_permittivity_in_r²SCAN_principal_values": [9.4, 9.4, 9.4], "r²SCAN": {"moments_and_shares": "within VASP's atomic spheres", "by_charge": {"+1": {"nearest_atoms_Å": {"B": [1.38], "As": [1.85, 1.85, 2.86]}, "largest_move_of_a_host_atom_Å": 0.52, "the_cell's_moment_μB": 0, "highest_filled_orbital": {"eV": -0.51, "percent_on_the_guest": 1}, "lowest_empty_orbital": {"percent_on_the_guest": 10}}, "0": {"nearest_atoms_Å": {"B": [1.46, 1.46], "As": [1.78, 2.75]}, "largest_move_of_a_host_atom_Å": 0.75, "the_cell's_moment_μB": 1, "moment_on_the_guest_μB": 0.01, "highest_filled_orbital": {"eV": 0.1, "percent_on_the_guest": 2}, "lowest_empty_orbital": {"eV": 0.75, "percent_on_the_guest": 2}}, "-1": {"no_atom_moved_in_this_functional": true, "nearest_atoms_Å": {"B": [1.38, 2.63], "As": [1.76, 2.23]}, "largest_move_of_a_host_atom_Å": 0.44, "the_cell's_moment_μB": 0, "highest_filled_orbital": {"eV": 0.26, "percent_on_the_guest": 47}, "lowest_empty_orbital": {"eV": 2.09, "percent_on_the_guest": 1}}}}, "HSE06": {"moments_and_shares": "Hirshfeld's and Voronoi's, in our DFT code", "by_charge": {"+1": {"nearest_atoms_Å": {"B": [1.38], "As": [1.84, 1.84, 2.86]}, "largest_move_of_a_host_atom_Å": 0.52, "the_cell's_moment_μB": 0, "highest_filled_orbital": {"eV": -0.6, "percent_on_the_guest": 1}, "lowest_empty_orbital": {"eV": 1.65, "percent_on_the_guest": 8}}, "0": {"nearest_atoms_Å": {"B": [1.39, 2.64], "As": [1.75, 2.31]}, "largest_move_of_a_host_atom_Å": 0.47, "the_cell's_moment_μB": 1, "moment_on_the_guest_μB": 0.53, "highest_filled_orbital": {"eV": -0.48, "percent_on_the_guest": 1}, "lowest_empty_orbital": {"eV": 0.94, "percent_on_the_guest": 45}}, "-1": {"nearest_atoms_Å": {"B": [1.38, 2.63], "As": [1.73, 2.23]}, "largest_move_of_a_host_atom_Å": 0.42, "the_cell's_moment_μB": 0, "highest_filled_orbital": {"eV": 0.11, "percent_on_the_guest": 40}, "lowest_empty_orbital": {"eV": 2.58, "percent_on_the_guest": 1}}}}, "DD-RSH-CAM": {"moments_and_shares": "Hirshfeld's and Voronoi's, in our DFT code", "by_charge": {"+1": {"nearest_atoms_Å": {"B": [1.37], "As": [1.84, 1.84, 2.86]}, "largest_move_of_a_host_atom_Å": 0.52, "the_cell's_moment_μB": 0, "highest_filled_orbital": {"eV": -0.59, "percent_on_the_guest": 1}, "lowest_empty_orbital": {"eV": 1.62, "percent_on_the_guest": 7}}, "0": {"nearest_atoms_Å": {"B": [1.39, 2.64], "As": [1.75, 2.31]}, "largest_move_of_a_host_atom_Å": 0.46, "the_cell's_moment_μB": 1, "moment_on_the_guest_μB": 0.56, "highest_filled_orbital": {"eV": -0.47, "percent_on_the_guest": 1}, "lowest_empty_orbital": {"eV": 1.12, "percent_on_the_guest": 44}}, "-1": {"nearest_atoms_Å": {"B": [1.38, 2.63], "As": [1.73, 2.22]}, "largest_move_of_a_host_atom_Å": 0.41, "the_cell's_moment_μB": 0, "highest_filled_orbital": {"eV": 0.05, "percent_on_the_guest": 38}, "lowest_empty_orbital": {"eV": 2.54, "percent_on_the_guest": 1}}}}}, "structure": {"host": {"relaxed_in": "r²SCAN", "relaxed_by": "our DFT code", "cell": {"a": 4.784}, "sites": [["B", "4a", 0, 0, 0], ["As", "4c", 0.25, 0.25, 0.25]], "starting_structure": "a measured one from the Crystallography Open Database"}, "defect_in_r²SCAN": {"supercell_vectors_Å": [[-7.177, 0.0, 7.177], [0.0, 7.177, 7.177], [-7.177, 7.177, 0.0]], "the_16_nearest_atoms_from_the_guest_by_charge_Å": {"+1": [["B", 0.01, -0.01, -1.38], ["As", -1.23, -1.25, 0.59], ["As", 1.25, 1.22, 0.59], ["As", -1.26, 1.25, -2.24], ["As", 1.28, -1.27, -2.23], ["B", -0.01, 2.42, 1.6], ["B", -2.42, 0.02, 1.6], ["B", 0.04, -2.44, 1.6], ["B", 2.44, -0.04, 1.6], ["As", -1.2, 1.2, 2.78], ["As", 1.22, -1.22, 2.78], ["B", -2.34, -2.36, -0.85], ["B", 2.36, 2.34, -0.85], ["B", -2.36, 2.36, -0.88], ["B", 2.39, -2.38, -0.88], ["As", -1.18, 3.56, 0.32]], "0": [["B", 1.01, 0.99, -0.36], ["B", -0.99, -0.99, -0.44], ["As", -0.28, -0.29, 1.73], ["As", -0.07, 2.37, -1.4], ["As", 2.38, -0.08, -1.4], ["As", -2.46, -0.01, -1.41], ["As", 0.0, -2.47, -1.41], ["B", -1.33, 1.22, 2.45], ["B", 1.23, -1.33, 2.45], ["B", -1.27, 1.19, -2.61], ["B", 1.2, -1.28, -2.61], ["As", 2.26, 2.25, 1.02], ["As", -2.35, -2.36, 1.04], ["As", -2.42, 2.32, 1.08], ["As", 2.33, -2.42, 1.08], ["B", -1.23, 3.52, -0.13]], "-1": [["B", -0.41, -0.44, -1.25], ["As", 1.25, 1.22, 0.24], ["As", -1.56, -1.59, -0.05], ["B", -0.14, 2.29, 1.27], ["B", 2.32, -0.17, 1.27], ["As", -1.35, 0.96, 2.3], ["B", -2.6, -0.26, 1.15], ["As", 0.99, -1.38, 2.3], ["B", -0.23, -2.63, 1.15], ["As", -1.4, 0.94, -2.42], ["As", 0.98, -1.42, -2.41], ["B", 2.2, 2.17, -1.24], ["B", -2.56, 2.15, -1.2], ["B", -0.19, -0.22, 3.55], ["B", 2.19, -2.59, -1.2], ["As", -1.36, 3.36, -0.01]]}}}, "notes": {"on all the methods": ["Charges from +1 to −3 were calculated, in a supercell of 54 atoms whose images lie 10.1 Å apart. There, at one mean-value k-point, away from Γ, VASP relaxed 71 defect structures with PBEsol, and then, with r²SCAN, the best at each charge that the defect held. A relaxation stops, often at its first step in the second functional, once it is predicted to gain under 4 meV more in the first or 8 meV in the second (16 after its first step), and that gain is counted. One that runs out of steps may have up to 50 meV left. The size correction (after Kumagai and Oba) uses a static permittivity of 9.4. Of the structures in PBEsol, 36 began from random places, at charges of +1, 0 and −1. Where PBEsol left other forms near the best there, the lowest few were relaxed in r²SCAN too. Last, seven in PBEsol began from the best structure of a nearby charge. That stage, with its finds carried to nearby charges, lowered the first supercell's own state by 0.16 eV at +1. Since the first supercell's size can decide between close structures, five more of them, at charges of 0 and −1, were relaxed in r²SCAN in a larger one too. No clearly lower state came of that.", "Only its likeliest places and some random ones were calculated, so a lower one may have been missed.", "A guest that takes a host atom's site, and leaves that atom between the others, can count as this defect too, but the search often misses such forms. The values aren't compared with those of the two as separate defects, which may cost less.", "Only the nearest neighbours are listed, so longer bonds may be left out.", "Every value leaves out spin–orbit coupling, which in r²SCAN narrows the host's gap by 0.07 eV (5%).", "The host was relaxed with its symmetry kept. On a coarser k-mesh that both codes took, VASP's gap with the supercell's PAW files differs from our DFT code's in HSE06 by +0.004 eV (+0.2%), and in DD-RSH-CAM by +0.047 eV (+2.6%). The conduction-band bottom is set by our DFT code's gap, so depths below it from VASP's cells would change by as much against VASP's own.", "DD-RSH-CAM's share of exact exchange comes from the electronic permittivity in r²SCAN, and wasn't made self-consistent. Fitted to the screening in the random-phase approximation on r²SCAN's bands, its inverse range is 1.37 Å⁻¹.", "The search can still miss a lower structure. In 91 settled defects of a random sample, twelve further random starting structures at each charge that they held lowered the least energy at some Fermi level by over 0.1 eV in 11, in r²SCAN's first supercell. The median of those falls was 0.4 eV (17% of the gap), and the largest 1.9 eV. Counting unstable charges too, 27 of 424 states fell by over 0.1 eV. This record's values include no such further random structures.", "At a charge of +1, the stage with random starts replaced the search's earlier state, for a gain of under 0.5 eV. That earlier state didn't go on to any larger supercell or hybrid, where it could be the lower. ", "To scale any error here, 0.1 eV is 5.5% of this crystal's gap in HSE06. The tests and other runs of ours that the methods' notes cite mostly used earlier builds of the programs."], "on r²SCAN": ["Aligned by the mean electrostatic potential, HSE06's valence-band top lies 0.30 eV below r²SCAN's, and its conduction-band bottom 0.15 eV above r²SCAN's, whose gap is 1.37 eV with the supercell's settings. Unless it is said below, a deep level stays put while those edges move, so its depth changes by that edge's shift.", "With r²SCAN, VASP also relaxed the states that are stable or nearly so in a larger supercell, of 128 atoms whose images lie 13.5 Å apart, and corrected them likewise. That changed their energies by −0.07 eV at +1, +0.05 eV at 0, +0.36 eV at 0 with the hole trapped and +0.30 eV at −1. In that cell they and the perfect crystal were last relaxed with four k-points in place of one, which by itself changed their energies by up to 0.04 eV, except that a state with a trapped or a widely spread carrier kept one, and takes that change from a state without it. The results include those changes, while the structures and the relaxation that follows a capture are the first cell's. Any other charge takes the change of the nearest one that was repeated without a trapped carrier. Counting from the valence-band top, the first cell alone gave (+1/0) unsettled at 0.41 eV; (0/−1) at 0.85 eV. A still larger cell might move (+1/0), (0/−1) and the formation energy by up to as much again, either way.", "At a charge of −1, it has 1 B at 1.38 Å. At a charge of 0, with one unpaired electron and 41% of the atoms' spin on one As, it has 2 B at 1.46 Å and 1 As at 1.78 Å, and one As atom has moved 0.7 Å away from it. At a charge of +1, it has 1 B at 1.38 Å.", "These energies put the crystal 23 meV per atom above its competing phases of other formulas, which is within the functional's error, so it is taken as level with them, which narrows the chemical potentials' range or fixes them. From its element at 0 K, whatever else that would form, it costs 2.50 eV less.", "At a charge of −1 the defect can capture a hole from the valence-band top, which frees 1.00 eV. Its luminescence isn't settled, since too much of its relaxation depends on how the final state lies in the supercell. The atoms then move, by 7.0 amu^½ Å in mass-weighted distance. Any error in HSE06's gap passes into these energies. The two charges' structures weren't found in matching places and orientations, and copies that are alike in the crystal can differ in energy in this supercell at its one k-point. So the final state was relaxed again from its copy nearest the initial structure, and ended 0.20 eV higher.", "With the Fermi level at the valence-band top, the formation energy is 11.74 eV at a charge of −2 and 14.18 eV at −3. By these runs those charges are never stable, and in a larger cell the defect may not keep them.", "N₂ is taken as no richer than at 1000 K and 1 bar, and all else is at 0 K.", "The chemical potentials rest on energies at 0 K in r²SCAN, by our DFT code, of the elements, the host and any competing phases, each relaxed within its symmetry and searched for lower magnetic states in small cells. Those phases were picked from lists of known and predicted crystals by earlier calculations and learned potentials' estimates, so one may have been missed. Unmeasured cells that seem to be only the host with a little of the guest weren't counted."], "on HSE06": ["Our DFT code then relaxed the perfect cell and six of the defect's structures in HSE06, on the same lattice. The perfect cell's atoms hardly moved. The valence-band top is the perfect cell's highest level, moved by HSE06's step from its k-point to the true top, and the gap of 1.8 eV is HSE06's by our DFT code.", "At each structure's end our DFT code searched for a lower electronic state, with the net spin free. The atoms were held in that search, so it can miss a state that is lower only once they have moved. For the states that count it found none more than 0.03 eV lower.", "With r²SCAN, VASP also relaxed the states that are stable or nearly so in a larger supercell, of 128 atoms whose images lie 13.5 Å apart, and corrected them likewise. That changed their energies by −0.07 eV at +1, +0.05 eV at 0 and +0.30 eV at −1. In that cell they and the perfect crystal were last relaxed with four k-points in place of one, which by itself changed their energies by up to 0.04 eV, except that a state with a trapped or a widely spread carrier kept one, and takes that change from a state without it. HSE06 wasn't run in that cell, and its energies at those charges are given the same changes. A still larger cell might move a level by up to as much again, either way. Any other charge takes the change of the nearest one that was repeated without a trapped carrier. Where its own hole is spread and not trapped, that state takes the change of the one without it.", "As the Fermi level rises through the gap, the defect's charge goes from +1 to 0, then −1. (+1/0) lies 0.66 eV above the valence-band top and 1.17 eV below the conduction-band bottom. (0/−1) lies 0.97 eV above the valence-band top and 0.85 eV below the conduction-band bottom.", "Counting from the valence-band top, the study from r²SCAN's energies, in the same gap, has (+1/0) at 0.64 eV; (0/−1) at 1.00 eV.", "At a charge of −1, it has 1 B at 1.38 Å. At a charge of 0, with one unpaired electron and 53% of the atoms' spin on one N, it has 1 B at 1.39 Å. At a charge of +1, it has 1 B at 1.38 Å.", "The defect's own relaxation in HSE06 gained 0.01 eV at +1, 0.01 eV at 0, 0.02 eV at −1, 0.01 eV at −2 and 0.06 eV at −3.", "At a charge of −1 the defect can capture a hole from the valence-band top, which frees 0.97 eV. The atoms then move, by 0.9 amu^½ Å in mass-weighted distance, and give 0.16 eV to phonons, so the emission peaks at 0.82 eV. By the forces that set off that motion, the phonons' mean energy is 61 meV, and so the Huang–Rhys factor is 2.6. That makes the band 0.23 eV wide at half its height in the cold, and 0.25 eV at 300 K. The two states' parabolas cross 1.1 eV up, which is the classical barrier to capture without light. Any error in HSE06's gap passes into these energies. Stiff modes rule the phonons' mean energy, so the Huang–Rhys factor is a lower bound. This hybrid's light, as it's calculated here, wasn't checked against measurement. This capture's relaxation rests on one k-point in the first supercell, and has no usable check on more. "], "on DD-RSH-CAM": ["Our DFT code then relaxed the perfect cell and six of the defect's structures in DD-RSH-CAM, on the same lattice. The perfect cell's atoms hardly moved. The valence-band top is the perfect cell's highest level, moved by DD-RSH-CAM's step from its k-point to the true top, and the gap of 1.8 eV is DD-RSH-CAM's by our DFT code. DD-RSH-CAM's share of exact exchange falls from 100% at short range to 11% at long range, which is the inverse of the crystal's electronic permittivity, and is half way between at 0.3 Å.", "At each structure's end our DFT code searched for a lower electronic state, with the net spin free. The atoms were held in that search, so it can miss a state that is lower only once they have moved. For the states that count it found none more than 0.03 eV lower.", "With r²SCAN, VASP also relaxed the states that are stable or nearly so in a larger supercell, of 128 atoms whose images lie 13.5 Å apart, and corrected them likewise. That changed their energies by −0.07 eV at +1, +0.05 eV at 0 and +0.30 eV at −1. In that cell they and the perfect crystal were last relaxed with four k-points in place of one, which by itself changed their energies by up to 0.04 eV, except that a state with a trapped or a widely spread carrier kept one, and takes that change from a state without it. DD-RSH-CAM wasn't run in that cell, and its energies at those charges are given the same changes. A still larger cell might move a level by up to as much again, either way. Any other charge takes the change of the nearest one that was repeated without a trapped carrier. Where its own hole is spread and not trapped, that state takes the change of the one without it.", "Counting from the valence-band top, the study from r²SCAN's energies, in HSE06's gap of 1.8 eV, has (+1/0) at 0.64 eV; (0/−1) at 1.00 eV. That puts (+1/0) 1.19 eV and (0/−1) 0.83 eV below HSE06's conduction-band bottom.", "At a charge of −1, it has 1 B at 1.38 Å. At a charge of 0, with one unpaired electron and 55% of the atoms' spin on one N, it has 1 B at 1.39 Å. At a charge of +1, it has 1 B at 1.37 Å.", "The defect's own relaxation in DD-RSH-CAM gained 0.01 eV at +1, 0.01 eV at 0, 0.02 eV at −1, 0.01 eV at −2 and 0.05 eV at −3.", "The atoms then move, by 0.9 amu^½ Å in mass-weighted distance, and give 0.16 eV to phonons, so the emission peaks at 0.88 eV. By the forces that set off that motion, the phonons' mean energy is 60 meV, and so the Huang–Rhys factor is 2.7. That makes the band 0.23 eV wide at half its height in the cold, and 0.25 eV at 300 K. The two states' parabolas cross 1.2 eV up, which is the classical barrier to capture without light. Any error in DD-RSH-CAM's gap passes into these energies. Stiff modes rule the phonons' mean energy, so the Huang–Rhys factor is a lower bound. This hybrid's light, as it's calculated here, wasn't checked against measurement. This capture's relaxation rests on one k-point in the first supercell, and has no usable check on more. "]}, "run_times": ["HSE06 single point, with a search for lower states, in our DFT code, 2 runs (54 to 55 atoms): 355 to 498 s each on 8 vCPUs (Intel Xeon).", "HSE06 relaxation, with a search for lower states, in our DFT code, 7 runs (54 to 55 atoms): 221 to 1,175 s each on 8 vCPUs (AMD EPYC, Intel Xeon).", "HSE06 band edges of the host in our DFT code (2 atoms): 8 s on 16 vCPUs (Intel Xeon).", "DD-RSH-CAM single point, with a search for lower states, in our DFT code, 2 runs (54 to 55 atoms): 323 to 844 s each on 8 vCPUs (AMD EPYC, Intel Xeon).", "DD-RSH-CAM relaxation, with a search for lower states, in our DFT code, 7 runs (54 to 55 atoms): 444 to 794 s each on 8 vCPUs (AMD EPYC, Intel Xeon).", "DD-RSH-CAM band edges of the host in our DFT code (2 atoms): 10 s on 16 vCPUs (Intel Xeon).", "HSE06 single point of a reference in our DFT code (2 atoms): 8 s on 8 vCPUs (AMD EPYC).", "r²SCAN single point, with a search for lower states, in our DFT code, 4 runs (54 to 55 atoms): 58 to 112 s each on 8 vCPUs (Intel Xeon).", "r²SCAN single point of a reference in our DFT code (2 atoms): 3 s on 8 vCPUs (AMD EPYC).", "G₀W₀ of the host in our DFT code (2 atoms): 19 s on 16 vCPUs (Intel Xeon).", "G₀W₀ of a doped supercell in our DFT code, 2 runs (55 atoms): 84 to 115 s each on 16 vCPUs (AMD EPYC)."]}